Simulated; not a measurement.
{"material": "Sn(100) on PdCoO₂(01−12) (delafossite structure)", "family": "metal films on ceramics with which they would react", "design": {"metal": "Sn(100)", "substrate": "PdCoO2(01-12)"}, "interface": "Sn(100) on PdCoO₂(01−12) (delafossite structure)", "metal_structure": "β-tin", "model": "A clean film on a clean face, at 0 K. It is strained to a common cell with at least six of its atoms to a layer, and never to a smaller one or a multiple of that, even where the two lattices match, so it usually meets the face at many different sites. The work of adhesion is the work to part them, or twice the metal's surface energy if that is less. The contact angle follows from it by the Young–Dupré equation.", "method": "r²SCAN+rVV10 with PAW at 450 eV, in the DFT code. The learned potential PET-MAD searched for the face's reconstruction and the film's placing, and DFT relaxed the lowest that it found, with the ceramic's lower half held and the film's outer layers rigid. There is no dipole correction. Each material's crystal and surface energy, and an insulator's band edges, were calculated once beforehand, and aren't among this design's timed runs.", "check_against_measurements": {"summary": "This method failed its check. On 45 pairs that would react, changes in the work of adhesion were 1.3 J/m² from those of liquid drops, mostly read at second hand, where 0.45 was allowed and predicting none gives 0.94. Under half of the large changes had the right sign. The drops' works were divided by 0.78, for temperature. A real drop lies on the products of its reaction, while this film lies on the unreacted crystal. The angle was not scored, and the height and any barrier are unchecked.", "properties": {}}, "known_limit": "The work to part is the strained film's, while the metal's surface energy is the unstrained one. The contact angle, the cap on the work of adhesion and any interface energy therefore mix the two, and may be biased where the strain changes the film's area by over 5%, as it does in this cell. The size of that bias wasn't calculated. There is no Hubbard U, and no spin unless the metal is a magnet, so the oxide's metal ions at the cut face may be poorly described.", "caution": "Some of these results are doubtful; see the notes after them.", "work_of_adhesion_J_per_m2": 1.19, "work_to_part_J_per_m2": 1.42, "work_to_part_before_sides_relax_J_per_m2": 1.84, "work_to_part_by_PET_MAD_J_per_m2": 1.01, "contact_angle_degrees": 0, "metal_surface_energy_J_per_m2": 0.59, "ceramic_surface_energy_mean_of_both_faces_J_per_m2": 1.72, "first_layer_above_highest_ceramic_atom_angstrom": 1.92, "first_layer_to_nearest_ceramic_atom": {"Sn–O": {"least_angstrom": 2.19, "mean_angstrom": 2.7}, "Sn–Co": {"least_angstrom": 2.66, "mean_angstrom": 3.08}, "Sn–Pd": {"least_angstrom": 2.69, "mean_angstrom": 3.16}}, "in_the_top_angstrom_of_a_cell_of_the_bare_face": "2 O, 1 Co and 1 Pd", "area_angstrom2": 103.4, "film_principal_strains": [-0.0109, -0.0586], "angle_as_laid_between_film_shortest_in_plane_bond_and_face_shortest_repeat_degrees": 31.9, "k_mesh": [3, 2, 1], "crystals": ["PdCoO₂ is indexed in R-3m, with a = 2.814 Å, c = 17.721 Å, as DFT relaxed it. It started from the Materials Project's entry mp-18919, which PET-MAD relaxed first."], "structure_relaxed_by_PET_MAD": {"cell_angstrom": [[-8.441, 0.0, 0.0], [-2.814, -12.253, 0.0], [0.0, 0.0, 30.233]], "elements": ["O", "O", "O", "O", "O", "O", "Co", "Co", "Co", "Co", "Co", "Co", "Pd", "Pd", "Pd", "Pd", "Pd", "Pd", "O", "O", "O", "O", "O", "O", "O", "O", "O", "O", "O", "O", "Co", "Co", "Co", "Co", "Co", "Co", "Pd", "Pd", "Pd", "Pd", "Pd", "Pd", "O", "O", "O", "O", "O", "O", "O", "O", "O", "O", "O", "O", "Co", "Co", "Co", "Co", "Co", "Co", "Pd", "Pd", "Pd", "Pd", "Pd", "Pd", "O", "O", "O", "O", "O", "O", "O", "O", "O", "O", "O", "O", "Co", "Co", "Co", "Co", "Co", "Co", "Pd", "Pd", "Pd", "Pd", "Pd", "Pd", "O", "O", "O", "O", "O", "O", "Sn", "Sn", "Sn", "Sn", "Sn", "Sn", "Sn", "Sn", "Sn", "Sn", "Sn", "Sn", "Sn", "Sn", "Sn", "Sn", "Sn", "Sn", "Sn", "Sn", "Sn", "Sn", "Sn", "Sn", "Sn", "Sn", "Sn", "Sn", "Sn", "Sn", "Sn", "Sn", "Sn", "Sn", "Sn", "Sn", "Sn", "Sn", "Sn", "Sn", "Sn", "Sn", "Sn", "Sn", "Sn", "Sn", "Sn", "Sn"], "positions_angstrom": [[-8.441, -2.94, 5.5], [-5.628, -2.94, 5.5], [-8.441, -9.066, 5.5], [-2.814, -2.94, 5.5], [-5.628, -9.066, 5.5], [-2.814, -9.066, 5.5], [-7.035, -1.887, 6.032], [-4.221, -1.887, 6.032], [-7.035, -8.013, 6.032], [-1.407, -1.887, 6.032], [-4.221, -8.013, 6.032], [-9.848, -8.013, 6.032], [-8.442, -4.822, 6.061], [-5.628, -4.822, 6.061], [-8.442, -10.948, 6.061], [-2.814, -4.822, 6.061], [-5.628, -10.948, 6.061], [-2.814, -10.948, 6.061], [-8.441, -0.668, 6.496], [-5.628, -0.668, 6.496], [-8.441, -6.794, 6.496], [-2.814, -0.668, 6.496], [-5.628, -6.794, 6.496], [-2.814, -6.794, 6.496], [-7.034, -2.269, 7.834], [-4.221, -2.269, 7.834], [-7.034, -8.395, 7.834], [-1.407, -2.269, 7.834], [-4.221, -8.395, 7.834], [-9.848, -8.395, 7.834], [-8.441, -1.124, 8.335], [-5.628, -1.124, 8.335], [-8.441, -7.251, 8.335], [-2.814, -1.124, 8.335], [-5.628, -7.251, 8.335], [-2.814, -7.251, 8.335], [-7.035, -4.19, 8.358], [-4.221, -4.19, 8.358], [-7.035, -10.317, 8.358], [-1.407, -4.19, 8.358], [-4.221, -10.317, 8.358], [-9.848, -10.317, 8.358], [-7.034, -6.11, 8.875], [-4.221, -6.11, 8.875], [-7.034, -12.236, 8.875], [-1.407, -6.11, 8.875], [-4.221, -12.236, 8.875], [-9.848, -12.236, 8.875], [-8.458, -1.606, 10.174], [-5.646, -1.608, 10.173], [-8.424, -7.733, 10.174], [-2.83, -1.604, 10.172], [-5.608, -7.73, 10.174], [-2.795, -7.731, 10.172], [-7.063, -0.469, 10.719], [-4.246, -0.466, 10.707], [-7.008, -6.598, 10.714], [-1.427, -0.46, 10.712], [-4.193, -6.59, 10.717], [-9.831, -6.592, 10.714], [-8.433, -3.541, 10.694], [-5.62, -3.545, 10.691], [-8.445, -9.667, 10.696], [-2.812, -3.54, 10.686], [-5.635, -9.665, 10.687], [-2.815, -9.668, 10.69], [-8.413, -5.459, 11.255], [-5.6, -5.455, 11.26], [-8.471, -11.584, 11.254], [-2.792, -5.448, 11.248], [-5.655, -11.573, 11.236], [-2.839, -11.577, 11.25], [-7.097, -0.971, 12.555], [-4.28, -0.965, 12.528], [-6.974, -7.106, 12.546], [-1.448, -0.955, 12.537], [-4.138, -7.092, 12.543], [-9.799, -7.087, 12.542], [-8.378, -5.974, 13.087], [-5.553, -6.001, 13.127], [-8.501, -12.094, 13.107], [-2.736, -5.976, 13.156], [-5.69, -12.112, 13.102], [-2.876, -12.11, 13.159], [-7.05, -2.935, 13.063], [-4.231, -2.914, 13.075], [-7.024, -9.053, 13.087], [-1.4, -2.91, 13.035], [-4.205, -9.047, 13.051], [-9.845, -9.038, 13.068], [-6.975, -4.886, 13.696], [-4.161, -4.876, 13.745], [-7.096, -11.0, 13.705], [-1.323, -4.849, 13.671], [-4.307, -10.991, 13.708], [-9.91, -10.987, 13.69], [-6.948, -5.299, 15.839], [-7.602, -11.482, 15.817], [-5.078, -7.722, 15.323], [-12.315, -16.178, 15.682], [-5.715, -13.856, 15.179], [-10.259, -10.127, 15.708], [-8.039, -8.158, 15.428], [-8.753, -14.317, 15.329], [-4.736, -10.585, 15.814], [-10.714, -6.942, 15.669], [-6.903, -16.661, 15.874], [-11.357, -13.099, 15.724], [-10.106, -6.744, 18.698], [-11.437, -12.902, 18.735], [-7.746, -8.774, 18.691], [-3.997, -4.768, 18.917], [-9.109, -14.915, 18.779], [-5.371, -10.884, 18.893], [-7.304, -5.533, 18.896], [-8.672, -11.666, 18.86], [-4.96, -7.617, 18.676], [-12.461, -15.756, 18.858], [-6.308, -13.741, 18.669], [-11.034, -9.613, 18.87], [-6.837, -5.904, 21.799], [-8.243, -12.03, 21.799], [-4.492, -7.946, 21.799], [-11.995, -16.115, 21.799], [-5.899, -14.072, 21.799], [-10.588, -9.988, 21.799], [-8.126, -8.457, 21.799], [-9.533, -14.583, 21.799], [-5.781, -10.499, 21.799], [-10.471, -6.415, 21.799], [-7.188, -16.625, 21.799], [-11.878, -12.541, 21.799], [-9.885, -6.925, 24.733], [-11.292, -13.052, 24.733], [-7.54, -8.967, 24.733], [-3.788, -4.883, 24.733], [-8.947, -15.094, 24.733], [-5.195, -11.009, 24.733], [-7.423, -5.394, 24.733], [-8.83, -11.52, 24.733], [-5.078, -7.436, 24.733], [-12.581, -15.604, 24.733], [-6.485, -13.562, 24.733], [-11.174, -9.478, 24.733]]}, "structure_relaxed_by_DFT": {"cell_angstrom": [[-8.441, 0.0, 0.0], [-2.814, -12.253, 0.0], [0.0, 0.0, 30.233]], "elements": ["O", "O", "O", "O", "O", "O", "Co", "Co", "Co", "Co", "Co", "Co", "Pd", "Pd", "Pd", "Pd", "Pd", "Pd", "O", "O", "O", "O", "O", "O", "O", "O", "O", "O", "O", "O", "Co", "Co", "Co", "Co", "Co", "Co", "Pd", "Pd", "Pd", "Pd", "Pd", "Pd", "O", "O", "O", "O", "O", "O", "O", "O", "O", "O", "O", "O", "Co", "Co", "Co", "Co", "Co", "Co", "Pd", "Pd", "Pd", "Pd", "Pd", "Pd", "O", "O", "O", "O", "O", "O", "O", "O", "O", "O", "O", "O", "Co", "Co", "Co", "Co", "Co", "Co", "Pd", "Pd", "Pd", "Pd", "Pd", "Pd", "O", "O", "O", "O", "O", "O", "Sn", "Sn", "Sn", "Sn", "Sn", "Sn", "Sn", "Sn", "Sn", "Sn", "Sn", "Sn", "Sn", "Sn", "Sn", "Sn", "Sn", "Sn", "Sn", "Sn", "Sn", "Sn", "Sn", "Sn", "Sn", "Sn", "Sn", "Sn", "Sn", "Sn", "Sn", "Sn", "Sn", "Sn", "Sn", "Sn", "Sn", "Sn", "Sn", "Sn", "Sn", "Sn", "Sn", "Sn", "Sn", "Sn", "Sn", "Sn"], "positions_angstrom": [[-8.441, -2.94, 5.5], [-5.628, -2.94, 5.5], [-8.441, -9.066, 5.5], [-2.814, -2.94, 5.5], [-5.628, -9.066, 5.5], [-2.814, -9.066, 5.5], [-7.035, -1.887, 6.032], [-4.221, -1.887, 6.032], [-7.035, -8.013, 6.032], [-1.407, -1.887, 6.032], [-4.221, -8.013, 6.032], [-9.848, -8.013, 6.032], [-8.442, -4.822, 6.061], [-5.628, -4.822, 6.061], [-8.442, -10.948, 6.061], [-2.814, -4.822, 6.061], [-5.628, -10.948, 6.061], [-2.814, -10.948, 6.061], [-8.441, -0.668, 6.496], [-5.628, -0.668, 6.496], [-8.441, -6.794, 6.496], [-2.814, -0.668, 6.496], [-5.628, -6.794, 6.496], [-2.814, -6.794, 6.496], [-7.034, -2.269, 7.834], [-4.221, -2.269, 7.834], [-7.034, -8.395, 7.834], [-1.407, -2.269, 7.834], [-4.221, -8.395, 7.834], [-9.848, -8.395, 7.834], [-8.441, -1.124, 8.335], [-5.628, -1.124, 8.335], [-8.441, -7.251, 8.335], [-2.814, -1.124, 8.335], [-5.628, -7.251, 8.335], [-2.814, -7.251, 8.335], [-7.035, -4.19, 8.358], [-4.221, -4.19, 8.358], [-7.035, -10.317, 8.358], [-1.407, -4.19, 8.358], [-4.221, -10.317, 8.358], [-9.848, -10.317, 8.358], [-7.034, -6.11, 8.875], [-4.221, -6.11, 8.875], [-7.034, -12.236, 8.875], [-1.407, -6.11, 8.875], [-4.221, -12.236, 8.875], [-9.848, -12.236, 8.875], [-8.467, -1.617, 10.171], [-5.656, -1.619, 10.169], [-8.422, -7.745, 10.169], [-2.84, -1.615, 10.169], [-5.606, -7.744, 10.17], [-2.793, -7.741, 10.167], [-7.075, -0.477, 10.714], [-4.258, -0.477, 10.702], [-7.002, -6.608, 10.706], [-1.439, -0.472, 10.71], [-4.187, -6.599, 10.709], [-9.825, -6.6, 10.708], [-8.432, -3.554, 10.692], [-5.622, -3.558, 10.687], [-8.451, -9.681, 10.686], [-2.817, -3.554, 10.676], [-5.644, -9.681, 10.684], [-2.827, -9.684, 10.675], [-8.405, -5.47, 11.245], [-5.594, -5.466, 11.252], [-8.485, -11.594, 11.241], [-2.786, -5.457, 11.236], [-5.67, -11.587, 11.24], [-2.855, -11.587, 11.241], [-7.122, -0.997, 12.536], [-4.31, -1.0, 12.504], [-6.968, -7.14, 12.517], [-1.471, -0.99, 12.521], [-4.127, -7.124, 12.515], [-9.792, -7.116, 12.52], [-8.367, -6.007, 13.078], [-5.536, -6.041, 13.112], [-8.532, -12.121, 13.091], [-2.717, -6.001, 13.143], [-5.722, -12.158, 13.099], [-2.906, -12.133, 13.153], [-7.044, -2.961, 13.028], [-4.23, -2.937, 13.032], [-7.052, -9.088, 13.029], [-1.406, -2.936, 12.991], [-4.233, -9.075, 12.998], [-9.876, -9.069, 13.003], [-6.956, -4.91, 13.646], [-4.149, -4.878, 13.689], [-7.126, -11.019, 13.658], [-1.307, -4.855, 13.628], [-4.349, -10.996, 13.67], [-9.942, -10.988, 13.638], [-6.966, -5.338, 15.792], [-7.807, -11.459, 15.8], [-5.063, -7.78, 15.326], [-12.291, -16.11, 15.657], [-5.815, -13.822, 15.29], [-10.419, -10.029, 15.666], [-8.039, -8.194, 15.408], [-8.844, -14.378, 15.375], [-4.917, -10.692, 15.818], [-10.706, -6.915, 15.632], [-6.896, -16.704, 15.835], [-11.411, -13.042, 15.656], [-10.12, -6.735, 18.6], [-11.382, -12.88, 18.633], [-7.734, -8.728, 18.575], [-3.964, -4.705, 18.845], [-9.04, -14.862, 18.58], [-5.306, -10.794, 18.834], [-7.237, -5.511, 18.801], [-8.544, -11.648, 18.772], [-4.915, -7.604, 18.509], [-12.377, -15.778, 18.752], [-6.194, -13.689, 18.444], [-10.933, -9.649, 18.756], [-6.822, -5.872, 21.725], [-8.229, -11.999, 21.725], [-4.477, -7.915, 21.725], [-11.98, -16.083, 21.725], [-5.884, -14.041, 21.725], [-10.574, -9.957, 21.725], [-8.112, -8.425, 21.725], [-9.518, -14.552, 21.725], [-5.767, -10.467, 21.725], [-10.456, -6.383, 21.725], [-7.174, -16.594, 21.725], [-11.863, -12.509, 21.725], [-9.87, -6.894, 24.658], [-11.277, -13.02, 24.658], [-7.526, -8.936, 24.658], [-3.774, -4.852, 24.658], [-8.932, -15.062, 24.658], [-5.181, -10.978, 24.658], [-7.408, -5.362, 24.658], [-8.815, -11.488, 24.658], [-5.064, -7.404, 24.658], [-12.567, -15.573, 24.658], [-6.47, -13.53, 24.658], [-11.16, -9.446, 24.658]]}, "work_of_adhesion_is_capped": "The calculated work to part is larger than the metal's own work of cohesion, so the work of adhesion is the latter. The work to part is the interface's, and a margin of under about 0.1 J/m² doesn't settle which would break first.", "notes_on_the_results": {"warnings": ["The first layer's atoms have moved sideways against one another by 0.5 Å in rms, so that layer has turned or rearranged under the rest of the film, and the results are for that structure. In PET-MAD this placing takes 1.01 J/m² to part, against a median of 1.00 for all 16.", "By PET-MAD's energies of known phases, these two would react, by 0.31 eV an atom. This is their contact before any new phase has grown."]}, "run_times": ["search of a film's placings with PET-MAD (144 atoms): 98 s on 16 vCPUs (AMD EPYC).", "r²SCAN+rVV10 relaxation of a slab, 5 runs (48 to 144 atoms): 40 to 587 s each on 16 vCPUs (AMD EPYC)."]}